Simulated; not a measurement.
{"formula": "Ba2AlSn2", "space_group": "C2/m", "property": "vacancy", "of": {"defect": "Ba vacancy", "site": ["Ba", "4i", 0.0888, 0, 0.4065], "charge": 0}, "method": {"name": "r²SCAN supercell, relaxed in a fixed cell", "program": "dft", "known_error": "In 25 pure metals the vacancy's energy was 0.3 eV from the measured one on average and up to 1.1 eV off; no alloy or metallic compound was checked, and of magnetic compounds only two oxides, whose O vacancies were 0.3 and 0.9 eV too high."}, "notes": ["It is in a supercell of 50 atoms that repeats every 12.6 Å.", "Its cell was run without spin, so no moment was looked for.", "In the compound the chemical potential of Ba is at most its element's, and wherever it is lower, the vacancy costs less by as much.", "An element's sites are numbered in the order in which the structure lists them.", "The values leave out spin–orbit coupling."], "values": {"formation_energy_with_its_atom_put_in_its_element_eV": 2.52, "the_same_with_no_atom_moved_eV": 2.74, "element_as": "bcc Ba (space group Im-3m)", "change_of_net_moment_muB": null}, "structure": {"cell": {"a": 13.147, "b": 4.63, "c": 12.56, "beta": 108.87}, "sites": [["Ba", "4i", 0.0888, 0, 0.4065], ["Ba", "4i", 0.3058, 0, 0.8609], ["Al", "4i", 0.4193, 0, 0.1827], ["Sn", "4i", 0.0385, 0, 0.9045], ["Sn", "4i", 0.3502, 0, 0.3571]], "relaxed_in": "r²SCAN", "starting_structure": "a calculated one from the Alexandria database"}, "ground_state": {"method": "r²SCAN", "program": "dft", "energy_above_hull_meV_per_atom": 64, "magnetic_order": "none"}, "notes_on_the_results": {"notes": ["Of the sites that DFT relaxed, the cheapest is Ba1.", "Relaxing moves the nearest atoms: 6 Sn by between 0.02 Å inwards and 0.17 Å outwards; 2 Al by 0.02 Å inwards; 1 Ba by 0.57 Å inwards.", "A learned potential (PET-OMat) gave DFT its first guesses, and found no other low minimum by pushing the atoms around this vacancy. From the undistorted crystal, DFT reached the same energy. Also relaxed: Ba2, 0.44 eV higher (its largest move is Sn's 0.75 Å and its shortest new contact is Sn–Sn at 3.20 Å). That comparison is only on the relaxation's coarser k-points."]}, "run_times": {"this_property": ["The learned potential PET-OMat, relaxations of a supercell with a vacancy (49 atoms, 2 defect positions): 28 s on 16 vCPUs (AMD EPYC).", "r²SCAN relaxation in a fixed cell, 6 runs (12 k-points): from 28 s (50 atoms, 5 steps) to 2.8 min (49 atoms, 10 steps) on 16 vCPUs, summing to 8.5 min.", "r²SCAN single point, 4 runs: from 26 s (49 atoms, 12 k-points) to 90 s (49 atoms, 96 k-points) on 16 vCPUs, summing to 3.6 min.", "r²SCAN single point (10 atoms, 60 k-points): 18 s on 4 vCPUs (Intel Xeon).", "Together these used 3.4 vCPU-hours.", "Its runs, timed or not, include those on the perfect crystal, but not any shared ones behind its element's energy."]}}